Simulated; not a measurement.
{"fragment": "CH3C(CH)CH2", "formula": "C4H6", "face": "θ-CuAl₂(101)", "about": "Part of a network of reactions for the thermal atomic layer deposition of CuAl2 on itself. The slab was cut from the crystal at rev-vdW-DF2's lattice (a = 6.044, c = 4.870 Å), and is 6.3 Å thick, with its lowest 42% of atoms held and Al and Cu outermost. In rev-vdW-DF2 its surface energy is 20% above that of the lowest face that was tried, (001), at chemical potentials midway between those of the film's equilibria with its two neighbouring solids. In rev-vdW-DF2's tests of this slab with Cl, CO and an adatom, a finer k-mesh than the energies' moved an energy of adsorption by up to 0.03 eV (2.5%), a wider cell (where the site was the same) by 0.01 eV (1.1%), and more held layers by 0.11 eV (10.4%), where the percentages are of those energies' mean size. By rev-vdW-DF2's static energies this ending would take up more Al even at the film's Al-poor limit, so a lone fragment here binds to a face that would probably be partly covered. The film is taken to be this form of the crystal, though it may grow in another, or be amorphous.", "method": "Plane-wave PAW DFT. rev-vdW-DF2 made the structures and vibrations, from starts that learned potentials proposed, and r²SCAN+rVV10, optB88-vdW and RPBE are single points on those structures. optB88-vdW is close kin to rev-vdW-DF2, so their agreement shows little, and RPBE has no dispersion, so it binds large fragments too weakly. A star marks what is adsorbed. Each fragment is alone in its cell on a clean face, where a film that grows is crowded and rough. Energies are electronic, with no zero-point energy unless they say so. The slab is Al48Cu24, with its lowest 30 atoms held, in a cell of 1.41 nm² by 22.5 Å, with a dipole correction. Its k-mesh is 2×2 shifted for structures and 3×3 shifted for energies, which are extrapolated from a Gaussian smearing of 0.2 eV. Each energy had a search for lower electronic states. rev-vdW-DF2's also tested for a magnet, and the other methods have spin only where it found one. Free molecules and solids were relaxed in rev-vdW-DF2 too, in cells and meshes of their own, and each method has one cutoff for them and the slab. Atoms count as bonded within 1.22 times the sum of their covalent radii plus 0.1 Å, and hollows of different stacking aren't told apart. Wavenumbers are with the slab held still, so by the reduced mass the stretch of a bond to one of its atoms is too low, by up to about half where that atom is much the lighter.", "search": "The learned potential PET-MAD relaxed 112 starts, which were made by docking it at random sites. It then tried 64 changes to the lowest. Another learned potential relaxed 144 more starts. DFT relaxed 5 of the proposed structures.", "known_errors": ["Against 9 binding energies of H, O and small molecules on Ru, Rh and Ir, derived from measurements, the mean absolute error was 0.33 eV (29% of the mean size) in rev-vdW-DF2, 0.49 (43%) in r²SCAN+rVV10, 0.33 (29%) in optB88-vdW and 0.29 (25%) in RPBE. In rev-vdW-DF2, all of them were too strong. RPBE's error is mostly that of NH₃ and two alkanes, which it binds too weakly or not at all. In rev-vdW-DF2, 7 differences between them of over 0.2 eV (0.61 on average) were 25% off, and 100% had the right sign. So rev-vdW-DF2 missed our pass mark (0.2 eV and 25%, with differences under 50% off and 85% right in sign). Trends between faces are barely tested. No measured case had a halogen, a precursor or a large ligand, or was on Mo or a compound.", "A random 75 early fragments were searched again, about three times as hard and from another seed. In rev-vdW-DF2 that found a state over 0.1 eV lower (3% of a mean formation energy) in 6 of them, by at most 0.8 eV. The larger ones among them had had about 50 to 65 starts on PET-MAD, where later ones have 112."], "formation_energy_eV": {"reaction": "4 CH4(g) → CH3C(CH)CH2* + 5 H2(g)", "rev-vdW-DF2": 3.51, "r²SCAN+rVV10": 3.88, "optB88-vdW": 3.41, "RPBE": 4.7, "range": "1.29 eV, 33% of their mean size (0.47 eV without RPBE)", "signs": "agree"}, "in_rev-vdW-DF2": {"bonded": "C to 1 Al and 1 Cu; C to 1 Al", "bonds_to_the_slab_Å": {"C1–Al(s)": [1.97], "C1–Cu(s)": [2.16], "C4–Al(s)": [2.07]}, "own_bonds_Å": {"C1–C3": 1.39, "C3–C4": 1.48, "C3–C7": 1.5}, "bader_charge_e": -1.34, "bader_charges_e": {"C1": -0.8, "C3": -0.03, "C4": -0.58, "C7": 0.02}, "work_function_eV": {"clean": 4.6, "with_it": 4.32}, "d_band_centre_of_the_bonded_atoms_when_clean_eV": -3.3, "largest_move_of_a_slab_atom_Å": 0.4, "poses_and_their_eV_above_it_on_the_structures_mesh": [["C to 1 Al and 1 Cu; C to 1 Al", 0.0], ["C to 1 Al and 1 Cu; C to 1 Al", 0.06], ["C to 1 Al and 1 Cu; C to 1 Cu; C to 1 Al", 0.17]], "structure_Å": "C1 0.00 0.00 1.44; H2 -0.79 -0.63 1.87; C3 1.24 -0.09 2.05; C4 2.35 0.81 1.69; H5 2.06 1.87 1.77; H6 3.25 0.65 2.31; C7 1.49 -1.08 3.15; H8 1.56 -0.54 4.11; H9 2.46 -1.59 3.02; H10 0.70 -1.84 3.23; Cu(s) 0.83 -1.07 -0.24; Al(s) -0.51 1.24 0.00; Al(s) 2.91 0.72 -0.30"}, "run_times": ["a search for a fragment's poses with the learned potential PET-MAD (82 atoms): 549 s on 16 vCPUs (AMD EPYC).", "relaxations with a learned potential, and not DFT (82 atoms): 25 s on one shared H100.", "rev-vdW-DF2 relaxation of a slab, 6 runs (72 to 82 atoms): 53 to 262 s each on 16 vCPUs (AMD EPYC, Intel Xeon).", "rev-vdW-DF2 single point on a slab, with a search for lower electronic states, 3 runs (72 to 82 atoms): 18 to 276 s each on 16 vCPUs (AMD EPYC, Intel Xeon).", "r²SCAN+rVV10 single point on a slab, with a search for lower electronic states, 2 runs (72 to 82 atoms): 96 to 152 s each on 16 vCPUs (AMD EPYC, Intel Xeon).", "optB88-vdW single point on a slab, with a search for lower electronic states, 2 runs (72 to 82 atoms): 28 to 37 s each on 16 vCPUs (AMD EPYC).", "RPBE single point on a slab, with a search for lower electronic states, 2 runs (72 to 82 atoms): 21 to 73 s each on 16 vCPUs (AMD EPYC, Intel Xeon).", "rev-vdW-DF2 force constants of an adsorbate by finite differences in the DFT code, 2 runs (82 atoms): 377 to 434 s each on 16 vCPUs (AMD EPYC)."]}